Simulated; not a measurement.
{"formula": "La2IrGa12", "space_group": "P4/nbm", "property": "plasma frequency and Fermi velocity", "method": {"name": "r²SCAN", "program": "The DFT code and BoltzTraP2 26.3.1", "known_error": "In our tests on 28 metals, its plasma frequencies missed the measured ones by 13% in the median and were mostly too high, most of all in the magnets Fe and FeSn, at 1.7 and 2.6 times the measured."}, "notes": ["BoltzTraP2 interpolated the bands from 11532 irreducible k-points. The sums over the Fermi surface are at 300 K, without spin–orbit coupling. The plasma frequency is Drude's, unscreened. All electrons are taken to have one mean free path λ, which isn't calculated. Correlations that make electrons heavier are left out."], "structure": {"origin_choice": 2, "cell": {"a": 6.11, "c": 15.724}, "sites": [["La", "4h", 0.75, 0.25, 0.2416], ["Ir", "2c", 0.75, 0.25, 0], ["Ga", "4g", 0.25, 0.25, 0.1838], ["Ga", "4g", 0.25, 0.25, 0.3404], ["Ga", "8m", -0.0001, 1.0001, 0.0853], ["Ga", "8m", 0.0498, 0.9502, 0.4263]], "relaxed_in": "r²SCAN", "starting_structure": "a calculated one from the Alexandria database"}, "values": {"plasma_frequency_eV": 3.28, "rms_fermi_velocity_1e5_m_per_s": 6.34, "resistivity_times_mean_free_path_1e-16_ohm_m2": 31.1, "lowest_plasma_frequency_eV": 2.1, "highest_plasma_frequency_eV": 3.74, "resistivity_times_mean_free_path_along_best_axis_1e-16_ohm_m2": 24.5, "resistivity_times_mean_free_path_along_worst_axis_1e-16_ohm_m2": 67.5}, "ground_state": {"method": "r²SCAN", "program": "dft", "energy_above_hull_meV_per_atom": 4, "magnetic_order": "none"}, "notes_on_the_results": {"notes": ["The plasma frequency is 3.74 eV in the ab plane and 2.10 along c, with a root mean square of 3.28. On their own k-mesh, these sums have 0.20 states per eV and atom at the Fermi level.", "The resistivity times λ is 24.5 × 10⁻¹⁶ Ω m² in the ab plane and 67.5 along c, with a harmonic mean of 31.1."]}, "run_times": {"this_property": ["r²SCAN single point with band energies, 31 runs (30 atoms, 100 k-points): from 25 s (bands at 24 k-points) to 13 min (bands at 961 k-points) on 16 vCPUs, summing to 1.9 h.", "BoltzTraP2, band interpolation and Boltzmann transport, 6 runs (30 atoms, 12 bands): from 2 s (24 irreducible k-points) to 18 s (1,632 irreducible k-points) on 4 vCPUs (AMD EPYC), summing to 41 s.", "BoltzTraP2, band interpolation and Boltzmann transport, 2 runs (30 atoms, 12 bands): 87 s (4,301 irreducible k-points) and 14 min (11,532 irreducible k-points) on 32 vCPUs.", "Together these used 38 vCPU-hours."]}}